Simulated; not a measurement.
{"formula": "SrZnGaAl2", "space_group": "I4mm", "property": "Bader charges", "method": {"name": "r²SCAN, with Bader's analysis of the density", "program": "our DFT code", "known_error": "In our tests on over 100 crystals, our DFT code's and VASP's mean charges of an element differed by 0.01 e in the median, and by about 0.3 e at most, in perchlorates, where our DFT code's match a calculation with all the electrons."}, "notes": ["A Bader charge is not an oxidation state: in a salt it's usually smaller, and in an alloy it also counts how the atoms share the space.", "Our own script averages the atoms' charges, and gives any maximum of the density on a bond between two like atoms of a non-metal or metalloid to those atoms.", "Electrons between the atoms, as in an electride, count as an atom's unless the density has a maximum there."], "values": {"mean_charges_e": {"Sr": 1.34, "Zn": -1.22, "Ga": -1.62, "Al": 0.75}, "mean_basin_volumes_Å3": {"Sr": 18.8, "Zn": 24.3, "Ga": 28.4, "Al": 15.4}}, "structure": {"cell": {"a": 4.245, "c": 11.366}, "sites": [["Sr", "2a", 0, 0, 0], ["Zn", "2a", 0, 0, 0.3854], ["Ga", "2a", 0, 0, 0.6101], ["Al", "4b", 0, 0.5, 0.2511]], "relaxed_in": "r²SCAN", "starting_structure": "a calculated one from the Open Quantum Materials Database"}, "ground_state": {"method": "r²SCAN", "program": "our DFT code", "energy_above_hull_meV_per_atom": 0, "magnetic_order": "none"}, "run_times": {"this_property": ["Our DFT code, r²SCAN single point with Bader charges (5 atoms, 864 k-points): 16 s on 4 vCPUs (AMD EPYC)."]}}